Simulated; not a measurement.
{"formula": "C6H4CuN5", "space_group": "P-1", "property": "band gap under pressure", "method": {"name": "r²SCAN+rVV10, from cells of slightly less and more volume with the shape and atoms relaxed, at 0 K", "program": "dft", "known_error": "In our tests of r²SCAN on nine mostly stiff crystals without moments, the gap's dE/d ln V was on average 1.0 eV from the measured one and its dE/dP 7 meV per GPa, though a soft crystal's error per GPa can be many times that."}, "notes": ["Its molecules, chains or layers are only weakly bound to one another, so the modulus, and any slope per GPa, is rough.", "The remaining notes are on the crystal's structure and ground state.", "The gap in r²SCAN+rVV10 is typically 20 to 30% too narrow, by our tests."], "caution": "Some of these results are doubtful; see the notes after them.", "structure": {"cell": {"a": 5.751, "b": 7.613, "c": 7.973, "alpha": 69.9, "beta": 76.37, "gamma": 84.86}, "sites": [["Cu", "2i", 0.2261, 0.3663, 0.1181], ["C", "2i", 0.0476, 0.0711, 0.6925], ["C", "2i", 0.1393, 0.6389, 0.5525], ["C", "2i", 0.1613, 0.9103, 0.806], ["C", "2i", 0.1756, 0.1623, 0.515], ["C", "2i", 0.1838, 0.8676, 0.2534], ["C", "2i", 0.2767, 0.7186, 0.3782], ["N", "2i", 0.0575, 0.7464, 0.9158], ["N", "2i", 0.0844, 0.302, 0.3933], ["N", "2i", 0.2382, 0.6358, 0.9742], ["N", "2i", 0.3962, 0.9031, 0.796], ["N", "2i", 0.4408, 0.7314, 0.9016], ["H", "2i", 0.2063, 0.5242, 0.6554], ["H", "2i", 0.2895, 0.9358, 0.1178], ["H", "2i", 0.3541, 0.1151, 0.4669], ["H", "2i", 0.4556, 0.6665, 0.3396]], "relaxed_in": "r²SCAN+rVV10", "starting_structure": "a measured one from the Crystallography Open Database"}, "values": {"gap_slope_with_pressure_meV_per_GPa": -14.2, "gap_slope_with_log_volume_eV": 0.25, "least_direct_gap_slope_with_log_volume_eV": 0.56, "hydrostatic_bulk_modulus_GPa": 18.0}, "ground_state": {"method": "r²SCAN+rVV10", "program": "dft", "energy_above_hull_meV_per_atom": 272, "band_gap_eV": 1.9, "magnetic_order": "none"}, "notes_on_the_results": {"notes": ["With 2% less and more volume (steps of 0.02 in ln V), and the shape and atoms relaxed, the pressure changes by +0.39 and −0.33 GPa, which is a bulk modulus of 18.0 GPa. Each 1% of volume changes a by 0.03%, b by 0.91% and c by 0.34%, and the angles too.", "The r²SCAN+rVV10 gap changes by −6 meV when squeezed and by +4 meV when stretched, so dE/d ln V is 0.25 eV and dE/dP is −14.2 meV per GPa.", "The least direct gap changes by −13 meV when squeezed and by +10 meV when stretched, so its dE/d ln V is 0.56 eV and its dE/dP is −31.4 meV per GPa.", "A slope of under 1 eV in the volume is within the method's error, so even its sign is unsure.", "The remaining notes are on the crystal's structure and ground state.", "Its volume ends 6% smaller than in the measured structure from which it began. The calculation leaves out thermal and zero-point expansion."]}, "run_times": {"this_property": ["r²SCAN+rVV10 relaxation in a fixed cell, 11 runs (32 atoms, 140 k-points): from 18 s (1 step) to 70 s (8 steps) on 16 vCPUs (AMD EPYC), summing to 8.2 min.", "r²SCAN+rVV10 single point with band energies, 3 runs (32 atoms, 36 k-points, bands at 80 k-points): 13 s each on 16 vCPUs (AMD EPYC), summing to 39 s.", "Together these used 2.4 vCPU-hours."]}}